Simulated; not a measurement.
{"formula": "Sc2Mg2Ir4B", "space_group": "I4/mmm", "property": "relaxed structure and formation energy", "method": {"name": "r²SCAN", "program": "our DFT code", "known_error": "On alloys and other crystals with few anions or none in our tests, it missed measured formation enthalpies by 0.05 eV per atom and volumes by 1.5% on average. Its competing phases and elements may have used any of our builds. Put on one zero, their energies agreed within 0.13 meV per atom in nine of ten, but about one magnetic run in fifty ended in another state."}, "notes": ["A learned potential took the relaxation's first steps, and DFT finished it. No distortion of lower symmetry was looked for, except any that an order of spins or orbitals brings, so the crystal may be unstable against one.", "The values with spin–orbit coupling rest on a further run, with no atom moved. All the others leave it out. In our tests on six compounds, our DFT code and VASP differed by 0.01 eV per atom on average in the coupling's effect on the formation energy.", "The hull is built from a list of measured and predicted phases of these elements, in the same method. Most of those were relaxed by a learned potential and then loosely by DFT, which in a few left the potential's cell as it was.", "In our tests the cohesive energies of 22 transition metals missed by 0.4 eV per atom on average, and a compound carries its elements' errors in proportion.", "The states at the Fermi level are averaged over about 0.1 eV.", "The formation energy is relative to hcp Sc (ferromagnetic in r²SCAN, unlike the real metal; the moments lower that metal by about 40 meV per Sc atom), hcp Mg, fcc Ir and α-rhombohedral B.", "Our list of phases has no other structure of this formula, so none was compared."], "values": {"formation_energy_eV_per_atom": -0.739, "energy_above_hull_meV_per_atom": 76, "cohesive_energy_eV_per_atom": 5.87, "band_gap_eV": 0.0, "states_at_fermi_level_per_eV_per_atom": 0.24, "unenhanced_sommerfeld_coefficient_mJ_per_K2_per_mol_of_atoms": 0.55, "density_g_per_cm3": 11.17, "volume_Å3_per_atom": 15.16, "magnetic_order": "none", "formation_energy_with_spin_orbit_eV_per_atom": -0.721, "band_gap_with_spin_orbit_eV": 0.0, "states_at_fermi_level_with_spin_orbit_per_eV_per_atom": 0.24, "dimensions_of_bonding": 3, "is_polar": false, "nearest_neighbours_Å": {"Ir–B": 2.06, "Mg–B": 2.26, "Sc–Ir": 2.84}, "neighbours": {"Sc": "8 Ir at 2.84 Å and 4 Mg at 3.03 Å [cuboctahedron]", "Mg": "1 B at 2.26 Å, 8 Ir (4 at 2.67 and 4 at 3.05 Å), 1 Mg at 3.01 Å and 4 Sc at 3.03 Å", "Ir": "1 B at 2.06 Å, 4 Mg (2 at 2.67 and 2 at 3.05 Å), 4 Sc at 2.84 Å and 4 Ir (2 at 2.91 and 2 at 3.11 Å)", "B": "4 Ir at 2.06 Å and 2 Mg at 2.26 Å [BIr₄Mg₂ octahedron]"}, "shortest_distances_of_other_pairs_Å": {"Sc–Sc": 3.77}, "lowest_mixture_of_other_formulas": [{"formula": "Mg2Ir2B", "space_group": "Immm", "share_of_atoms": 0.556, "formation_energy_eV_per_atom": -0.568, "structure_is_by_analogy": true}, {"formula": "ScIr", "space_group": "Pm-3m", "share_of_atoms": 0.444, "formation_energy_eV_per_atom": -1.122, "structure_is_from": "the Materials Project"}], "energy_above_that_mixture_meV_per_atom": 76}, "structure": {"cell": {"a": 6.021, "c": 7.531}, "sites": [["Sc", "4d", 0, 0.5, 0.25], ["Mg", "4e", 0, 0, 0.3], ["Ir", "8h", 0.2414, 0.2414, 0], ["B", "2a", 0, 0, 0]], "relaxed_in": "r²SCAN", "before_relaxation": {"source": "a calculated one from the Alexandria database", "space_group": "I4/mmm", "cell": {"a": 6.022, "c": 7.683}, "sites": [["Sc", "4d", 0, 0.5, 0.25], ["Mg", "4e", 0, 0, 0.2955], ["Ir", "8h", 0.2433, 0.2433, 0], ["B", "2a", 0, 0, 0]]}}, "notes_on_the_results": {"notes": ["No lower state came from starting with parallel spins."]}, "run_times": {"relaxation_and_ground_state": ["The learned potential PET-MAD, first guess at the structure, which DFT may not use (9 atoms): 13 s on 4 vCPUs (Intel Xeon).", "Our DFT code, r²SCAN single point, 5 runs (9 atoms): from 6 s (6×6×6 k-mesh, light settings) to 13 s (9×9×9 k-mesh) on 4 vCPUs, summing to 48 s.", "Our DFT code, r²SCAN relaxation, 2 runs (9 atoms): 11 s (7×7×7 k-mesh, 5 steps) and 11 s (9×9×9 k-mesh, 4 steps) on 16 vCPUs (AMD EPYC).", "Our DFT code, r²SCAN single point with band energies (9 atoms, 7×7×7 k-mesh, bands at 150 k-points): 23 s on 4 vCPUs (Intel Xeon).", "Our DFT code, r²SCAN single point with density of states (9 atoms, 5×5×5 k-mesh, 10×10×10 k-mesh for the density of states): 10 s on 4 vCPUs (Intel Xeon).", "Our DFT code, r²SCAN+SOC single point with density of states (9 atoms, 5×5×5 k-mesh, 10×10×10 k-mesh for the density of states): 16 s on 16 vCPUs (AMD EPYC).", "Together these used 16 vCPU-minutes."]}}